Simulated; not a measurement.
{"formula": "RbLa2CuSe4", "space_group": "Cmcm", "property": "spin–orbit splittings at the band edges", "method": {"name": "r²SCAN with spin–orbit coupling", "program": "dft", "known_error": "In our tests on 11 semiconductors with no atom heavier than tellurium, r²SCAN's split-off energies were typically 5% under the measured ones (in Carrier and Wei, arXiv:cond-mat/0403409), while its gaps are usually too narrow, and its spin splittings have had only one test against measurement (Sakano et al., arXiv:1205.3005)."}, "notes": ["The bands, and so the gap, were made self-consistent with spin–orbit coupling, with no atom moved.", "The crystal has an inversion, which with time reversal keeps every level twofold, so no band's spins are split.", "Coordinates of k are in the reciprocal axes of the conventional cell.", "The remaining notes are on the crystal's structure and ground state.", "r²SCAN+rVV10 puts Cu's and Ag's filled d levels too high, so such a compound's gap is typically 0.6 to 1.1 eV too narrow, and can close."], "caution": "Some of these results are doubtful; see the notes after them.", "structure": {"cell": {"a": 4.286, "b": 14.755, "c": 14.682}, "sites": [["Rb", "4c", 0, 0.1062, 0.25], ["La", "8f", 0, 0.3651, 0.0615], ["Cu", "4c", 0, 0.8376, 0.25], ["Se", "4a", 0, 0, 0], ["Se", "4c", 0, 0.4277, 0.25], ["Se", "8f", 0, 0.2631, 0.6163]], "relaxed_in": "r²SCAN+rVV10", "starting_structure": "a calculated one, made by putting other elements into a structure from the Materials Project or the Crystallography Open Database and relaxing it with the learned potential PET-OMat"}, "values": {"r²SCAN_gap_without_the_coupling_eV": 1.21, "r²SCAN_gap_with_the_coupling_eV": 1.19, "valence_top_at": "Γ", "conduction_bottom_at": "zone-boundary point k = (0, 1, 0)", "valence_spin_splitting_meV": 0, "valence_spin_splitting_coefficient_α_eV_Å": 0, "conduction_spin_splitting_meV": 0, "conduction_spin_splitting_coefficient_α_eV_Å": 0}, "ground_state": {"method": "r²SCAN+rVV10", "program": "dft", "energy_above_hull_meV_per_atom": 0, "magnetic_order": "none"}, "notes_on_the_results": {"notes": ["Without the coupling, the valence edge at Γ has three levels within 108 meV. With it, the second pair of levels there lies 41 meV lower than the first, and the third 155 meV lower. The closest fit to one threefold level has a split-off energy of 110 meV. That doesn't count as a value, since without the coupling another level lies only 133 meV beyond them, and may be among those pairs.", "Without the coupling, the conduction edge isn't a threefold level that lies clear of the other bands, so it gets no split-off energy."]}, "run_times": {"this_property": ["r²SCAN single point, 2 runs (16 atoms): 19 s (24 k-points) and 32 s (80 k-points) on 4 vCPUs (Intel Xeon).", "r²SCAN single point with band energies (16 atoms, 24 k-points, bands at 60 k-points): 21 s on 16 vCPUs (Intel Xeon).", "r²SCAN single point with band energies (16 atoms, 24 k-points, bands at 10 k-points): 13 s on 4 vCPUs (AMD EPYC).", "r²SCAN+SOC single point with band energies (16 atoms, 24 k-points, with a search for the band edges over many further k-points): 53 s on 16 vCPUs (Intel Xeon).", "Together these used 24 vCPU-minutes."]}}